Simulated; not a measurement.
{"series": "recombinative desorption, as the reaction changes (crystal: Si; face: (001)-2×1; cover of the other sites: H; site: neighbouring atoms of two dimers in one row)", "what_changes": "the reaction", "about": "These values are gathered from the members' own records, and the series may have further members that aren't given here. A pair of members is compared in the methods that have both. The methods disagree on it if two put it in opposite orders, each by more than any stated margin, and it's otherwise too close to tell if one is within that margin. Signs are counted likewise. A percentage is null where the mean size is within the margin. Agreement between methods doesn't show that they're right.", "quantities": [{"quantity": "the largest rise on the whole way from the reactants to the products, any desorption included, in eV", "methods_and_checks": ["Plane-wave PAW DFT on slabs in VASP 6.6.1, with no zero-point terms. A learned potential proposed the structures, r²SCAN+rVV10 converged them, and any other method is a single point on those. This sort of step missed our check against measurements. Against 6 measured barriers to the desorption of H₂ from Si, Ge and diamond, and of HCl and HBr from Ge, with zero-point terms added and the lowest of our mechanisms for each, r²SCAN+rVV10 was off by 0.33 eV on average (15% of their mean size), and too high in 4. On the same structures the error was 0.34 eV (15%) in HSE06-D3(BJ), 0.43 eV (19%) in rev-vdW-DF2, 0.49 eV (21%) in RPBE. Of 8 differences over 0.3 eV between those cases, r²SCAN+rVV10 had the right sign in 8, and was off by 0.63 eV (39%) on average. Most of the references rest on desorption peaks with an assumed prefactor, and are uncertain by about 15%. The largest misses, on diamond, are each for one mechanism. These checks, and any counts of repeated searches, are from calculations in our DFT code, another code. On our DFT code's structures for 81 cases, VASP's barriers and energies differed from that code's by a mean 0.016 eV in r²SCAN+rVV10 (1.4% of their mean size), by 0.009 eV or less in HSE06-D3(BJ) and RPBE (under 1%), and by 0.031 eV in rev-vdW-DF2 (3%). In the 38 quickest of 64 cases that were repeated whole, r²SCAN+rVV10's values differed by a median 0.013 eV (1%). But three of those searches ended with another path or site, and had values up to fourfold, or 1.5 eV, apart. RPBE has no dispersion term, so can put a state that dispersion binds, as it does a large adsorbed molecule, far too high. The methods' agreement is therefore also counted without it."], "members": [{"member": "F* + H* → HF(g), at neighbouring atoms of two dimers in one row (Si–F and Si–H)", "note": "Its own record lists a doubt.", "r²SCAN+rVV10": 3.34, "HSE06-D3(BJ)": 3.17, "rev-vdW-DF2": 3.22, "RPBE": 2.95}, {"member": "I* + H* → HI(g), at neighbouring atoms of two dimers in one row (Si–I and Si–H)", "note": "No saddle was found.", "r²SCAN+rVV10": 3.27, "HSE06-D3(BJ)": 3.37, "rev-vdW-DF2": 3.24, "RPBE": 2.77}], "agreement": {"margin": 0.03, "all methods but RPBE": {"on_each_member's_sign": {"agree": 2, "disagree": 0}, "on_each_pair's_order": {"agree": 0, "disagree": 1}}, "all methods": {"on_each_member's_sign": {"agree": 2, "disagree": 0}, "on_each_pair's_order": {"agree": 0, "disagree": 1}}, "HSE06-D3(BJ) against r²SCAN+rVV10": {"on_each_member's_sign": {"agree": 2, "disagree": 0}, "on_each_pair's_order": {"agree": 0, "disagree": 1}, "mean_difference": -0.035, "mean_absolute_difference_as_percent_of_the_mean_size": 4.1, "mean_absolute_difference_in_changes_between_members_as_percent_of_their_mean_size": 385.7}, "rev-vdW-DF2 against r²SCAN+rVV10": {"on_each_member's_sign": {"agree": 2, "disagree": 0}, "on_each_pair's_order": {"agree": 0, "disagree": 0, "too_close_to_tell": 1}, "mean_difference": -0.075, "mean_absolute_difference_as_percent_of_the_mean_size": 2.3, "mean_absolute_difference_in_changes_between_members_as_percent_of_their_mean_size": 128.6}, "RPBE against r²SCAN+rVV10": {"on_each_member's_sign": {"agree": 2, "disagree": 0}, "on_each_pair's_order": {"agree": 1, "disagree": 0}, "mean_difference": -0.445, "mean_absolute_difference_as_percent_of_the_mean_size": 13.5, "mean_absolute_difference_in_changes_between_members_as_percent_of_their_mean_size": 157.1}}}, {"quantity": "the reaction energy, in eV", "methods_and_checks": ["Plane-wave PAW DFT on slabs in VASP 6.6.1, with no zero-point terms. A learned potential proposed the structures, r²SCAN+rVV10 converged them, and any other method is a single point on those. This sort of step missed our check against measurements. Against 6 measured barriers to the desorption of H₂ from Si, Ge and diamond, and of HCl and HBr from Ge, with zero-point terms added and the lowest of our mechanisms for each, r²SCAN+rVV10 was off by 0.33 eV on average (15% of their mean size), and too high in 4. On the same structures the error was 0.34 eV (15%) in HSE06-D3(BJ), 0.43 eV (19%) in rev-vdW-DF2, 0.49 eV (21%) in RPBE. Of 8 differences over 0.3 eV between those cases, r²SCAN+rVV10 had the right sign in 8, and was off by 0.63 eV (39%) on average. Most of the references rest on desorption peaks with an assumed prefactor, and are uncertain by about 15%. The largest misses, on diamond, are each for one mechanism. These checks, and any counts of repeated searches, are from calculations in our DFT code, another code. On our DFT code's structures for 81 cases, VASP's barriers and energies differed from that code's by a mean 0.016 eV in r²SCAN+rVV10 (1.4% of their mean size), by 0.009 eV or less in HSE06-D3(BJ) and RPBE (under 1%), and by 0.031 eV in rev-vdW-DF2 (3%). In the 38 quickest of 64 cases that were repeated whole, r²SCAN+rVV10's values differed by a median 0.013 eV (1%). But three of those searches ended with another path or site, and had values up to fourfold, or 1.5 eV, apart. RPBE has no dispersion term, so can put a state that dispersion binds, as it does a large adsorbed molecule, far too high. The methods' agreement is therefore also counted without it."], "members": [{"member": "F* + H* → HF(g), at neighbouring atoms of two dimers in one row (Si–F and Si–H)", "note": "Its own record lists a doubt.", "r²SCAN+rVV10": 3.34, "HSE06-D3(BJ)": 3.17, "rev-vdW-DF2": 3.22, "RPBE": 2.95}, {"member": "I* + H* → HI(g), at neighbouring atoms of two dimers in one row (Si–I and Si–H)", "r²SCAN+rVV10": 3.27, "HSE06-D3(BJ)": 3.37, "rev-vdW-DF2": 3.24, "RPBE": 2.77}], "agreement": {"margin": 0.03, "all methods but RPBE": {"on_each_member's_sign": {"agree": 2, "disagree": 0}, "on_each_pair's_order": {"agree": 0, "disagree": 1}}, "all methods": {"on_each_member's_sign": {"agree": 2, "disagree": 0}, "on_each_pair's_order": {"agree": 0, "disagree": 1}}, "HSE06-D3(BJ) against r²SCAN+rVV10": {"on_each_member's_sign": {"agree": 2, "disagree": 0}, "on_each_pair's_order": {"agree": 0, "disagree": 1}, "mean_difference": -0.035, "mean_absolute_difference_as_percent_of_the_mean_size": 4.1, "mean_absolute_difference_in_changes_between_members_as_percent_of_their_mean_size": 385.7}, "rev-vdW-DF2 against r²SCAN+rVV10": {"on_each_member's_sign": {"agree": 2, "disagree": 0}, "on_each_pair's_order": {"agree": 0, "disagree": 0, "too_close_to_tell": 1}, "mean_difference": -0.075, "mean_absolute_difference_as_percent_of_the_mean_size": 2.3, "mean_absolute_difference_in_changes_between_members_as_percent_of_their_mean_size": 128.6}, "RPBE against r²SCAN+rVV10": {"on_each_member's_sign": {"agree": 2, "disagree": 0}, "on_each_pair's_order": {"agree": 1, "disagree": 0}, "mean_difference": -0.445, "mean_absolute_difference_as_percent_of_the_mean_size": 13.5, "mean_absolute_difference_in_changes_between_members_as_percent_of_their_mean_size": 157.1}}}]}